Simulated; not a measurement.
{"formula": "V2CrCoIr2Al2", "space_group": "P-4m2", "property": "electric field gradients and quadrupole couplings", "method": {"name": "r²SCAN", "program": "dft", "known_error": "These runs use the DFT code's usual PAW data, as the ground state did."}, "notes": ["The gradients are for atoms at rest. Vzz is the tensor's principal value of largest size. A coupling is the size of eQVzz/h, for the isotope's tabulated quadrupole moment Q (Stone, IAEA, INDC(NDS)-0833, 2021). A site's number counts its element's sites in the structure's order.", "Spin–orbit coupling is left out, which can move the gradients at and beside Ir. In our tests it moved some heavy elements' by next to nothing, and Bi's in Bi₂Se₃ by over half.", "The gradients are those of the magnetic state, whose order, uneven filling of the orbitals or slight distortion can give a site a gradient or an asymmetry that the structure's symmetry forbids. Where it makes a site's atoms differ, the largest is given. An NQR line leaves out the hyperfine field of that order, which would split it.", "The remaining notes are on the crystal's structure and ground state.", "r²SCAN puts the magnetic metals Cr, Fe and Co too low in energy beside many of their compounds, so one that has been made can seem unstable, most of all where that element is among its competing phases.", "r²SCAN can give a metal moments that are too large, or that the real one lacks, and can choose the wrong order."], "caution": "Some of these results are doubtful; see the notes after them.", "structure": {"cell": {"a": 4.191, "c": 5.963}, "sites": [["V", "2g", 0, 0.5, 0.2452], ["Cr", "1a", 0, 0, 0], ["Co", "1c", 0.5, 0.5, 0.5], ["Ir", "1b", 0.5, 0.5, 0], ["Ir", "1d", 0, 0, 0.5], ["Al", "2g", 0, 0.5, 0.7397]], "relaxed_in": "r²SCAN", "starting_structure": "a calculated one from the Open Quantum Materials Database"}, "values": {"sites": {"V": {"Vzz_1e21_V_per_m2": -1.18, "asymmetry": 0.54, "isotope": "51V", "quadrupole_coupling_size_MHz": 1.48, "highest_NQR_line_MHz": 0.308}, "Cr": {"Vzz_1e21_V_per_m2": -0.58, "asymmetry": 0.0, "isotope": "53Cr", "quadrupole_coupling_size_MHz": 2.1, "highest_NQR_line_MHz": 1.05}, "Co": {"Vzz_1e21_V_per_m2": 0.19, "asymmetry": 0.0, "isotope": "59Co", "quadrupole_coupling_size_MHz": 1.89, "highest_NQR_line_MHz": 0.406}, "Ir1": {"Vzz_1e21_V_per_m2": 2.3, "asymmetry": 0.0, "Vzz_axis": "along c", "isotope": "191Ir", "quadrupole_coupling_size_MHz": 45.4, "highest_NQR_line_MHz": 22.7}, "Ir2": {"Vzz_1e21_V_per_m2": -1.07, "asymmetry": 0.0, "Vzz_axis": "along c", "isotope": "191Ir", "quadrupole_coupling_size_MHz": 21.1, "highest_NQR_line_MHz": 10.6}, "Al": {"Vzz_1e21_V_per_m2": -0.54, "asymmetry": 0.76, "isotope": "27Al", "quadrupole_coupling_size_MHz": 1.91, "highest_NQR_line_MHz": 0.527}}}, "ground_state": {"method": "r²SCAN", "program": "dft", "energy_above_hull_meV_per_atom": 13, "magnetic_order": "ferrimagnetic"}, "notes_on_the_results": {"notes": ["By Löwdin's projections in the DFT code, Ir1's d orbitals hold 7.99 electrons, and dxy + dx²−y² − (dxz + dyz)/2 − dz² is −0.05, with z along the axis of Vzz; Ir2's d orbitals hold 8.07 electrons, and dxy + dx²−y² − (dxz + dyz)/2 − dz² is +0.05, with z along the axis of Vzz. These counts move charge from anions to cations, so they compare only between sites with like neighbours, and to about 0.03 electron. A positive imbalance makes Vzz more positive, but uneven p orbitals, which aren't counted, often outweigh it.", "The gradient at Ir1 and Ir2 is less sure than the known error says.", "At V, Cr, Co and Al, a coarser mesh of k-points may change the gradient by up to a quarter, or by 0.04 × 10²¹ V/m² where it is small."]}, "run_times": {"this_property": ["r²SCAN single point with electric field gradients (8 atoms, 3,872 k-points, spin-polarised): 5.2 min on 4 vCPUs (Intel Xeon).", "r²SCAN single point with electric field gradients on a coarser k-mesh as a check (8 atoms, 1,694 k-points, spin-polarised): 2.2 min on 4 vCPUs (Intel Xeon).", "r²SCAN single point (8 atoms, 810 k-points, spin-polarised): 1.9 min on 4 vCPUs (AMD EPYC).", "Together these used 37 vCPU-minutes."]}}